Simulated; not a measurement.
{"title": "HCl turning SH into H₂S, with H₂O as the proton's relay, on zinc-blende ZnS(110), with one H₂S for each top Zn, a third of them split into SH and H", "sort": "an anion's removal by an acid", "process": "chemical etching, by neutral molecules or atoms in a vacuum, with no ions, light or solvent", "equation": "*Zn + *SH + HCl(g) + H₂O(g) → *Zn–Cl + H₂O(g) + H₂S(g)", "notation": "A star marks an atom that is bound to the rest of the solid, a dot a dangling bond, and (g) one molecule or atom in the gas.", "surface": "zinc-blende ZnS(110), with one H₂S for each top Zn, a third of them split into SH and H.", "molecules": ["HCl, hydrogen chloride", "H₂O, water"], "series": [{"series": "A molecule parts over two of the surface's atoms (the proton's relay: H₂O; the surface: zinc-blende ZnS(110), with one H₂S for each top Zn, a third of them split into SH and H; the atoms to which its halves are drawn: Zn and SH)", "what_changes": "the etchant", "here": "HCl"}, {"series": "A molecule parts over two of the surface's atoms (the etchant: HCl; the surface: zinc-blende ZnS(110), with one H₂S for each top Zn, a third of them split into SH and H; the atoms to which its halves are drawn: Zn and SH)", "what_changes": "the proton's relay", "here": "H₂O"}], "method": {"slab": "The slab was cut from the bulk crystal, with 5 atomic layers and a bare, relaxed back. The lowest 2 are held. The top's arrangement is the lowest in DFT of several that annealing with the learned potential PET-MAD-S proposed. For this record DFT relaxed all but the 24 held atoms of the slab's 78 (Zn₃₀H₁₂S₃₆), in a periodic cell of 11.39 by 10.74 Å at 90° (1.22 nm²) that is 25 Å high.", "dft": "Plane-wave PAW DFT, with a cutoff of 540 eV (around which the plane waves fade out), a 2×2 mesh of k-points shifted from Γ by 0.5 and 0.5 of a step, Gaussian smearing of 0.01 eV and a dipole correction. Each gas is one molecule in a box, at the same cutoff. Structures were converged on r²SCAN+rVV10's own forces, to 0.03 eV/Å unless a doubt says otherwise, by our optimiser, in which a learned potential only chooses the next point. Each energy is then a single point with a search for lower electronic states, magnetic ones included. The values in HSE06-D3(BJ), rev-vdW-DF2, RPBE and ωB97M-V are such single points on r²SCAN+rVV10's structures, and not those methods' own minima or saddles. RPBE has no dispersion term, so can put a state that dispersion binds, as it does a large adsorbed molecule, far too high.", "search": "Paths were searched with the potential PET-MAD (PET-MAD-S 1.6, learned from r²SCAN without spin), with D3(BJ) added. From 8 choices of reacting atoms it relaxed 169 poses with the bonds half made, tried to climb from 26 of them to saddles, and drove the bonds from 16 other starts, and found 25 paths, repeats included. The choices were of these sorts: over two bonded atoms; over two atoms that aren't bonded. 7 of the lowest paths were then tried in DFT. The record gives one that runs downhill from the gas if there is one, and otherwise the lowest, preferring those without side reactions. Each saddle has a negative curvature in DFT, and was followed down on both sides. A lower path, or another reaction altogether, may exist. Any barrier between the gas and the path's start wasn't searched for in DFT. Beside those counts, a second search from 37 new starts, with another learned potential, offered DFT two further paths. The lowest product was also sought by a second search, from new starts.", "zero_point_terms": "They are harmonic, from the vibrations of 19 atoms at and around the reacting bonds, with all the others held.", "warnings": "The optimiser's points go through the program's interface for dynamics, which can warn of a trajectory's energy whenever the search jumps to an unrelated structure. A real change of electronic state at a given structure shows against its single point, and is then listed as a doubt."}, "known_errors": ["This sort of step hasn't been checked against measurements. Where 17 saddles from the same search were set against experiments, mostly for small molecules on silicon and metals, r²SCAN+rVV10's energy from the gas was off by 0.38 eV on average (70% of their mean size), and too low in 16.", "In a random 44 steps with a whole barrier, a harder search from another seed moved that by a mean 0.04 eV (3%), and lowered no highest saddle by over 0.05 eV, but in two it found only a barrier 0.3 or 0.5 eV (5 or 48%) higher. Of eight with a partial or stray path, it lowered one by 1.05 eV (75% of those barriers' mean). Of 11 with no barrier, it gave a saddle in one. ", "Energies are electronic ones, extrapolated to no smearing, with no zero-point, thermal or entropy terms and no spin–orbit coupling. They hold for this slab and coverage, and the slab's size wasn't varied for this case."], "doubts": ["Some of these results are doubtful; see the notes after them."], "reacting_bonds": {"mechanism_searched": "The molecule's Cl goes to Zn. Its H goes to SH, which leaves as H₂S. The proton goes by way of H₂O, which takes it and gives up one of its own.", "site_and_mechanism": "over two atoms that aren't bonded", "bonds_to_form": ["Zn49–Cl79", "O81–H80", "S63–H82"], "bonds_to_break": ["Cl79–H80", "O81–H82"], "bonds_free_to_break_or_stay": ["S63–Zn50"]}, "outcome": "Two saddles were found on the path. Once what leaves is taken away, Cl79 moves by 2.8 Å and bonds to Zn50. No path with both motions was calculated, and one may rise higher.", "values": [{"quantity": "barrier", "definition": "The energy of saddle 2 less that of the adsorbed complex. It's the path's largest rise from a minimum to a later saddle. The path itself starts 0.21 eV above the latter, and no barrier between those two was calculated.", "eV": {"r²SCAN+rVV10": 0.62, "HSE06-D3(BJ)": 0.66, "rev-vdW-DF2": 0.57, "RPBE": 0.46, "ωB97M-V": 0.5}, "agreement": "The slab's 4 methods with dispersion span 0.16 eV, or 26% of r²SCAN+rVV10's value.", "zero_point_term_to_add_eV": {"r²SCAN+rVV10": -0.01}}, {"quantity": "saddle's energy from the gas", "definition": "The energy of saddle 2 less that of the reactants apart. It's negative where the saddle lies below the gas's level.", "eV": {"r²SCAN+rVV10": -0.37, "HSE06-D3(BJ)": -0.29, "rev-vdW-DF2": -0.3, "RPBE": 0.33, "ωB97M-V": -0.3}, "agreement": "The slab's 4 methods with dispersion agree on the sign, and span 0.08 eV, or 22% of r²SCAN+rVV10's value. RPBE, without dispersion, has the opposite sign to r²SCAN+rVV10.", "zero_point_term_to_add_eV": {"r²SCAN+rVV10": 0.13}}, {"quantity": "reverse barrier", "definition": "The energy of saddle 1 less that of intermediate 1. It's the largest such rise on the way back from the path's end.", "eV": {"r²SCAN+rVV10": 0.08, "HSE06-D3(BJ)": 0.12, "rev-vdW-DF2": 0.1, "RPBE": 0.16, "ωB97M-V": 0.2}, "agreement": "The slab's 4 methods with dispersion span 0.12 eV.", "zero_point_term_to_add_eV": {"r²SCAN+rVV10": -0.04}}, {"quantity": "adsorption energy", "definition": "The energy of the path's start less that of the reactants apart. It's negative where the gas binds, before it reacts. Only places near the reacting sites were searched.", "eV": {"HSE06-D3(BJ)": -0.72, "rev-vdW-DF2": -0.68, "RPBE": -0.13, "ωB97M-V": -0.66}, "zero_point_term_to_add_eV": {"r²SCAN+rVV10": 0.13}}, {"quantity": "reaction energy", "definition": "The energy of the products apart less that of the reactants apart. It's negative where the step releases energy. The surface after was relaxed from this path's end, and may not be in its lowest form.", "eV": {"r²SCAN+rVV10": -0.38, "HSE06-D3(BJ)": -0.31, "rev-vdW-DF2": -0.35, "RPBE": -0.47, "ωB97M-V": -0.42}, "agreement": "The slab's 4 methods with dispersion agree on the sign, and span 0.11 eV, or 29% of r²SCAN+rVV10's value. RPBE, without dispersion, has the same sign as r²SCAN+rVV10.", "zero_point_term_to_add_eV": {"r²SCAN+rVV10": 0.0}}, {"quantity": "reaction energy to the lowest product found", "definition": "The same equation's energy, to the lowest product of a separate search over sites and conformers, which a learned potential proposed and DFT relaxed. No path to that product was calculated. This case's series take this value. Its route or site: over two bonded atoms. In it Zn49 is bonded to Cl79, S56, S43 and S60; Cl79 is bonded to Zn49.", "eV": {"r²SCAN+rVV10": -0.39, "HSE06-D3(BJ)": -0.33, "rev-vdW-DF2": -0.36, "RPBE": -0.45, "ωB97M-V": -0.43}, "agreement": "The slab's 4 methods with dispersion agree on the sign, and span 0.10 eV, or 26% of r²SCAN+rVV10's value. RPBE, without dispersion, has the same sign as r²SCAN+rVV10."}, {"quantity": "reaction energy before anything leaves", "definition": "The energy of the path's end less that of the reactants apart.", "eV": {"r²SCAN+rVV10": -0.37, "HSE06-D3(BJ)": -0.29, "rev-vdW-DF2": -0.3, "RPBE": 0.32, "ωB97M-V": -0.29}, "agreement": "The slab's 4 methods with dispersion agree on the sign, and span 0.08 eV, or 22% of r²SCAN+rVV10's value. RPBE, without dispersion, has the opposite sign to r²SCAN+rVV10.", "zero_point_term_to_add_eV": {"r²SCAN+rVV10": 0.14}}, {"quantity": "desorption energy of what leaves", "definition": "The energy of the products apart less that of the path's end. It includes the surface's relaxation afterwards, and no barrier to it was searched for.", "eV": {"r²SCAN+rVV10": -0.01, "HSE06-D3(BJ)": -0.02, "rev-vdW-DF2": -0.05, "ωB97M-V": -0.12}, "zero_point_term_to_add_eV": {"r²SCAN+rVV10": -0.14}}], "rate_constants": {"about": "log₁₀ of rates in s⁻¹ over one saddle at one site, by harmonic transition-state theory. Each takes its method's energies, and r²SCAN+rVV10's quantum vibrations of the atoms that the zero-point terms cover, with those under 50 cm⁻¹ raised to that. The spread is that of the methods with dispersion. It isn't the whole error, since tunnelling, other paths, anharmonic motion and the other atoms' entropy are left out. None is given where a barrier is too low for the theory, or from a molecule that the method binds by under 3kT. They haven't been checked against measurements, and aren't rates of growth or etching.", "tables": [{"of": "From the adsorbed complex over saddle 2.", "rates": [{"celsius": 25, "log10_per_second": {"r²SCAN+rVV10": 2.8, "HSE06-D3(BJ)": 2.2, "rev-vdW-DF2": 3.6, "RPBE": null, "ωB97M-V": 4.8}, "spread_in_decades": 2.6}, {"celsius": 250, "log10_per_second": {"r²SCAN+rVV10": 7.6, "HSE06-D3(BJ)": 7.2, "rev-vdW-DF2": 8.1, "RPBE": null, "ωB97M-V": 8.7}, "spread_in_decades": 1.5}, {"celsius": 600, "log10_per_second": {"r²SCAN+rVV10": 10.2, "HSE06-D3(BJ)": 10.0, "rev-vdW-DF2": 10.5, "RPBE": null, "ωB97M-V": 10.9}, "spread_in_decades": 0.9}]}, {"of": "Backwards from intermediate 1 over saddle 1. The molecule can desorb instead, so this doesn't rank gases by how readily they react.", "rates": [{"celsius": 25, "log10_per_second": {"r²SCAN+rVV10": 11.1, "HSE06-D3(BJ)": 10.5, "rev-vdW-DF2": 10.7, "RPBE": null, "ωB97M-V": null}}, {"celsius": 250, "log10_per_second": {"r²SCAN+rVV10": 11.3, "HSE06-D3(BJ)": 11.0, "rev-vdW-DF2": 11.1, "RPBE": null, "ωB97M-V": null}}, {"celsius": 600, "log10_per_second": {"r²SCAN+rVV10": 11.4, "HSE06-D3(BJ)": 11.2, "rev-vdW-DF2": null, "RPBE": null, "ωB97M-V": null}}]}]}, "notes": ["The search met a form of the surface 0.08 eV below the one that it began from, and energies count from the lower. A state that doesn't share that form may be too high by about as much."], "states": {"about": "All of these are r²SCAN+rVV10's, unless a key names another method. An atom's number is its place in the cell, and a bonded neighbour is any atom within about 1.3 times the sum of the covalent radii, which at a saddle can be a mere contact. Energies count from the surface before the step, with any arriving gas far away. An imaginary wavenumber is from DFT's curvature along a direction that the optimiser's model gave, so its size is a lower limit. Stiff vibrations are the harmonic ones above 1300 cm⁻¹, of the atoms around the reacting bonds alone. A slab's gap and edges are those of the whole thin slab at its k-points, surface states and underside included, so they aren't the material's own. Those points omit Γ, so they can overstate even the slab's gap, and serve only to compare states. Where a molecule has no bound empty level, its LUMO is a state of its box. The dipole is the whole cell's, and is positive where its positive end is on top.", "in_order": [{"state": "the surface before the step", "is": "a minimum", "lengths_Å": {"S63–Zn50": 2.27}, "stiff_vibrations_per_cm": [2569, 2572, 2583, 2586], "bonded_neighbours_Å": {"Zn49": "S61 2.27, S56 2.29, S43 2.33, S60 2.46", "Zn50": "S63 2.27, S59 2.29, S44 2.33, S55 2.46", "S63": "H64 1.35, Zn50 2.27"}, "bader_charges_e": {"Zn49": 0.95, "Zn50": 0.95, "S63": -0.52}, "gap_eV": {"r²SCAN+rVV10": 3.69, "HSE06-D3(BJ)": 4.4}, "band_edges_from_the_vacuum_eV": {"r²SCAN+rVV10": {"highest_filled": -6.07, "lowest_empty": -2.38}, "HSE06-D3(BJ)": {"highest_filled": -6.53, "lowest_empty": -2.13}}, "dipole_e_Å": 0.3}, {"state": "the first arriving gas", "is": "a molecule of HCl", "lengths_Å": {"Cl79–H80": 1.28}, "stiff_vibrations_per_cm": [2974], "bonded_neighbours_Å": {"Cl79": "H80 1.28", "H80": "Cl79 1.28"}, "bader_charges_e": {"Cl79": -0.29, "H80": 0.29}, "homo_lumo_gap_eV": {"r²SCAN+rVV10": 7.77, "HSE06-D3(BJ)": 8.29}}, {"state": "the second arriving gas", "is": "a molecule of H₂O", "lengths_Å": {"O81–H82": 0.96}, "stiff_vibrations_per_cm": [1642, 3811, 3913], "bonded_neighbours_Å": {"O81": "H82 0.96, H83 0.96", "H82": "O81 0.96"}, "bader_charges_e": {"O81": -1.13, "H82": 0.57}, "homo_lumo_gap_eV": {"r²SCAN+rVV10": 7.22, "HSE06-D3(BJ)": 7.97}}, {"state": "the adsorbed complex", "is": "a minimum off the path, the lowest that was found with the gas whole, which may lie at another site", "energy_eV": -0.98, "lengths_Å": {"O81–H80": 1.14, "Cl79–H80": 1.62, "O81–H82": 1.01, "H82–S61": 2.1, "Cl79–H70": 2.11}, "bonded_neighbours_Å": {"S61": "H62 1.35, Zn49 2.29", "H70": "S69 1.38", "Cl79": "H80 1.62", "H80": "O81 1.14, Cl79 1.62", "O81": "H83 0.98, H82 1.01, H80 1.14", "H82": "O81 1.01"}, "bader_charges_e": {"S61": -0.53, "H70": 0.17, "Cl79": -0.67, "H80": 0.58, "O81": -1.18, "H82": 0.61, "sum over the atoms from the gas": -0.03}, "gap_eV": {"r²SCAN+rVV10": 3.69, "HSE06-D3(BJ)": 4.4}, "dipole_e_Å": 0.14}, {"state": "the path's start", "is": "a minimum", "lengths_Å": {"Zn49–Cl79": 4.43, "O81–H80": 1.43, "S63–H82": 2.21, "Cl79–H80": 1.4, "O81–H82": 0.98, "S63–Zn50": 2.3}, "stiff_vibrations_per_cm": [1539, 1642, 2582, 2620, 2623, 2659, 3370, 3801], "bonded_neighbours_Å": {"Zn49": "S61 2.28, S56 2.30, S43 2.33, S60 2.45", "Zn50": "S59 2.27, S63 2.30, S44 2.32, S55 2.44", "S63": "H64 1.35, Zn50 2.30", "Cl79": "H80 1.40", "H80": "Cl79 1.40", "O81": "H83 0.96, H82 0.98", "H82": "O81 0.98"}, "bader_charges_e": {"Zn49": 0.95, "Zn50": 0.95, "S63": -0.55, "Cl79": -0.56, "H80": 0.48, "O81": -1.15, "H82": 0.61, "sum over the atoms from the gas": -0.03}, "gap_eV": {"r²SCAN+rVV10": 3.68, "HSE06-D3(BJ)": 4.38}, "dipole_e_Å": 0.43}, {"state": "saddle 1", "is": "a saddle", "energy_eV": -0.66, "lengths_Å": {"Zn49–Cl79": 4.24, "O81–H80": 1.01, "S63–H82": 1.57, "Cl79–H80": 1.96, "O81–H82": 1.29, "S63–Zn50": 2.37}, "angles_deg": {"H80–Cl79–Zn49": 135, "Cl79–H80–O81": 160, "H82–O81–H80": 98, "O81–H82–S63": 167, "Zn50–S63–H82": 119}, "imaginary_wavenumber_per_cm": 320, "stiff_vibrations_per_cm": [1445, 1616, 2373, 2572, 2647, 2657, 2932, 3767], "bonded_neighbours_Å": {"Zn49": "S61 2.28, S56 2.31, S43 2.33, S60 2.43", "Zn50": "S59 2.25, S44 2.31, S63 2.37, S55 2.43", "S63": "H64 1.35, H82 1.57, Zn50 2.37", "Cl79": "none", "H80": "O81 1.01", "O81": "H83 0.97, H80 1.01", "H82": "S63 1.57"}, "bader_charges_e": {"Zn49": 0.95, "Zn50": 0.96, "S63": -0.42, "Cl79": -0.71, "H80": 0.62, "O81": -1.15, "H82": 0.45}, "gap_eV": {"r²SCAN+rVV10": 3.68, "HSE06-D3(BJ)": 4.38}, "dipole_e_Å": 0.39}, {"state": "intermediate 1", "is": "a minimum", "energy_eV": -0.74, "lengths_Å": {"Zn49–Cl79": 4.19, "O81–H80": 0.97, "S63–H82": 1.37, "Cl79–H80": 2.35, "O81–H82": 1.94, "S63–Zn50": 2.4}, "stiff_vibrations_per_cm": [1635, 2179, 2336, 2447, 2565, 2656, 3620, 3861], "bonded_neighbours_Å": {"Zn49": "S61 2.28, S56 2.30, S43 2.34, S60 2.42", "Zn50": "S59 2.24, S44 2.29, S63 2.40, S55 2.42", "S63": "H82 1.37, H64 1.38, Zn50 2.40", "Cl79": "none", "H80": "O81 0.97", "O81": "H83 0.96, H80 0.97", "H82": "S63 1.37"}, "bader_charges_e": {"Zn49": 0.95, "Zn50": 0.95, "S63": -0.24, "Cl79": -0.69, "H80": 0.6, "O81": -1.17, "H82": 0.16}, "gap_eV": {"r²SCAN+rVV10": 3.68, "HSE06-D3(BJ)": 4.39}, "dipole_e_Å": 0.3}, {"state": "saddle 2", "is": "a saddle", "energy_eV": -0.37, "lengths_Å": {"Zn49–Cl79": 2.53, "O81–H80": 0.97, "S63–H82": 1.35, "Cl79–H80": 2.34, "O81–H82": 2.14, "S63–Zn50": 2.42}, "angles_deg": {"H80–Cl79–Zn49": 158, "Cl79–H80–O81": 154, "H82–O81–H80": 98, "O81–H82–S63": 131, "Zn50–S63–H82": 104}, "imaginary_wavenumber_per_cm": 17, "stiff_vibrations_per_cm": [1639, 2091, 2482, 2612, 2671, 2674, 3651, 3866], "bonded_neighbours_Å": {"Zn49": "S61 2.28, S56 2.29, S60 2.43, Cl79 2.53", "Zn50": "S59 2.25, S44 2.29, S55 2.39, S63 2.42", "S63": "H82 1.35, H64 1.39, Zn50 2.42", "Cl79": "Zn49 2.53", "H80": "O81 0.97", "O81": "H83 0.96, H80 0.97", "H82": "S63 1.35"}, "bader_charges_e": {"Zn49": 1.01, "Zn50": 0.96, "S63": -0.2, "Cl79": -0.71, "H80": 0.59, "O81": -1.18, "H82": 0.1}, "gap_eV": {"r²SCAN+rVV10": 3.66, "HSE06-D3(BJ)": 4.36}, "dipole_e_Å": 0.58, "other_bonds_since_the_reactants": "S43–Zn49 parted"}, {"state": "the path's end", "is": "a minimum", "energy_eV": -0.37, "lengths_Å": {"Zn49–Cl79": 2.47, "O81–H80": 0.97, "S63–H82": 1.35, "Cl79–H80": 2.36, "O81–H82": 2.13, "S63–Zn50": 2.42}, "stiff_vibrations_per_cm": [1640, 2138, 2482, 2604, 2669, 2676, 3666, 3862], "bonded_neighbours_Å": {"Zn49": "S61 2.28, S56 2.30, S60 2.44, Cl79 2.47", "Zn50": "S59 2.25, S44 2.29, S55 2.39, S63 2.42", "S63": "H82 1.35, H64 1.39, Zn50 2.42", "Cl79": "Zn49 2.47", "H80": "O81 0.97", "O81": "H83 0.96, H80 0.97", "H82": "S63 1.35"}, "bader_charges_e": {"Zn49": 1.02, "Zn50": 0.96, "S63": -0.2, "Cl79": -0.7, "H80": 0.59, "O81": -1.18, "H82": 0.1}, "gap_eV": {"r²SCAN+rVV10": 3.65, "HSE06-D3(BJ)": 4.35}, "dipole_e_Å": 0.57, "other_bonds_since_the_reactants": "S43–Zn49 parted"}, {"state": "the surface after the step", "is": "a minimum", "lengths_Å": {"Zn49–Cl79": 4.49}, "stiff_vibrations_per_cm": [2574, 2598, 2663], "bonded_neighbours_Å": {"Zn49": "S61 2.28, S56 2.29, S43 2.33, S60 2.45", "Zn50": "Cl79 2.25, S59 2.27, S44 2.33, S55 2.42", "Cl79": "Zn50 2.25"}, "bader_charges_e": {"Zn49": 0.95, "Zn50": 1.02, "Cl79": -0.67}, "gap_eV": {"r²SCAN+rVV10": 3.69, "HSE06-D3(BJ)": 4.39}, "band_edges_from_the_vacuum_eV": {"r²SCAN+rVV10": {"highest_filled": -5.93, "lowest_empty": -2.24}, "HSE06-D3(BJ)": {"highest_filled": -6.39, "lowest_empty": -2.0}}, "dipole_e_Å": 0.4, "other_bonds_since_the_reactants": "Zn50–Cl79 formed"}, {"state": "the first leaving gas", "is": "a molecule of H₂O", "lengths_Å": {"O81–H80": 0.96}, "stiff_vibrations_per_cm": [1642, 3812, 3914], "bonded_neighbours_Å": {"H80": "O81 0.96", "O81": "H83 0.96, H80 0.96"}, "bader_charges_e": {"H80": 0.57, "O81": -1.13}, "homo_lumo_gap_eV": {"r²SCAN+rVV10": 7.22, "HSE06-D3(BJ)": 7.97}}, {"state": "the second leaving gas", "is": "a molecule of H₂S", "lengths_Å": {"S63–H82": 1.34}, "stiff_vibrations_per_cm": [2704, 2717], "bonded_neighbours_Å": {"S63": "H64 1.34, H82 1.34", "H82": "S63 1.34"}, "bader_charges_e": {"S63": 0.06, "H82": -0.03}, "homo_lumo_gap_eV": {"r²SCAN+rVV10": 6.18, "HSE06-D3(BJ)": 6.45}}]}, "structures": {"about": "Positions in Å of the reacting groups and the atoms that hold them, with the vacuum along +z. The minima and saddles are r²SCAN+rVV10's. The slab is periodic in its plane, so two bonded atoms may be printed a cell apart.", "the path's start": "S43 3.78 1.33 11.84; S44 3.80 -4.04 11.86; Zn49 4.02 0.11 13.81; Zn50 3.56 -5.36 13.76; S55 5.64 -6.62 13.54; S56 5.72 -1.43 13.84; S59 1.85 -6.85 13.85; S60 1.97 -1.21 13.58; S61 3.91 1.48 15.63; S63 3.75 -4.28 15.77; H64 4.18 -3.06 15.39; Cl79 1.88 -1.26 17.44; H80 1.97 -2.53 18.03; O81 2.18 -3.86 18.49; H82 2.73 -4.17 17.74; H83 1.34 -4.33 18.40", "saddle 1": "S43 3.79 1.34 11.84; S44 3.80 -4.05 11.89; Zn49 4.00 0.11 13.81; Zn50 3.57 -5.43 13.73; S55 5.68 -6.62 13.53; S56 5.70 -1.44 13.85; S59 1.84 -6.85 13.86; S60 1.97 -1.20 13.56; S61 3.97 1.51 15.62; S63 4.03 -4.56 15.88; H64 3.92 -3.22 15.73; Cl79 1.90 -1.72 17.01; H80 1.94 -3.47 17.87; O81 2.13 -4.45 18.01; H82 2.91 -4.63 16.99; H83 1.29 -4.91 17.87", "saddle 2": "S43 3.78 1.23 12.00; S44 3.80 -4.02 11.85; Zn49 3.94 -0.34 14.59; Zn50 3.64 -5.45 13.64; S55 5.72 -6.61 13.51; S56 5.77 -1.56 13.93; S59 1.86 -6.81 13.82; S60 1.94 -1.23 13.52; S61 4.14 1.69 15.60; S63 4.11 -4.57 15.84; H64 3.72 -3.24 16.00; Cl79 3.02 -1.45 16.67; H80 2.30 -3.19 18.06; O81 2.08 -4.12 18.25; H82 3.09 -5.02 16.60; H83 1.24 -4.08 18.73", "the path's end": "S43 3.78 1.23 11.99; S44 3.80 -4.03 11.86; Zn49 3.95 -0.39 14.67; Zn50 3.64 -5.46 13.64; S55 5.72 -6.61 13.50; S56 5.78 -1.57 13.94; S59 1.86 -6.82 13.82; S60 1.95 -1.23 13.54; S61 4.15 1.68 15.60; S63 4.11 -4.60 15.86; H64 3.75 -3.27 16.02; Cl79 3.05 -1.47 16.70; H80 2.29 -3.23 18.08; O81 2.06 -4.15 18.26; H82 3.08 -5.04 16.61; H83 1.18 -4.12 18.64"}, "notes_on_the_results": {"doubts": ["Its whole H₂S molecules would probably leave at the temperatures of deposition.", "What leaves is still bonded at the path's end (Zn50–S63), yet its leaving costs little or nothing. The surface's rearrangement afterwards probably hides that cost, so the desorption energy and the largest rise may be far too low."]}, "run_times": ["search for the step's paths with the learned potential PET-MAD and D3(BJ) (83 atoms): 1,307 s on 16 vCPUs (Intel Xeon).", "starts for a second search with the learned potential PET-MAD and D3(BJ) (83 atoms): 347 s on 8 vCPUs (AMD EPYC).", "searches for saddles and their ends with a learned potential, and not DFT (83 atoms): 60 s on one shared H100.", "single points on a second search's paths with the learned potential PET-MAD and D3(BJ) (83 atoms): 180 s on 4 vCPUs (Intel Xeon).", "r²SCAN+rVV10 relaxation, with the learned potential PET-MAD choosing the steps, 16 runs (77 to 83 atoms): 42 to 289 s each on 16 vCPUs (AMD EPYC, Intel Xeon).", "r²SCAN+rVV10 single point, with a search for lower electronic states, 21 runs (77 to 83 atoms): 77 to 394 s each on 16 vCPUs (AMD EPYC, AMD EPYC 9755, Intel Xeon).", "r²SCAN+rVV10 relaxation of a molecule in the DFT code, with the learned potential PET-MAD choosing the steps, 4 runs (2 to 3 atoms): 9 to 22 s each on 8 vCPUs (AMD EPYC).", "r²SCAN+rVV10 single point of a molecule in the DFT code, with a search for lower electronic states, 4 runs (2 to 3 atoms): 13 to 20 s each on 8 vCPUs (AMD EPYC).", "r²SCAN+rVV10 search for saddles and their ends in the DFT code, with the learned potential PET-MAD choosing the steps (83 atoms): 4,193 s on 16 vCPUs (Intel Xeon).", "search for the lowest product with the learned potential PET-MAD and D3(BJ), 2 runs (80 to 83 atoms): 222 to 260 s each on 16 vCPUs (AMD EPYC).", "first guesses at the step's saddles with the learned potential PET-MAD and D3(BJ) (80 atoms): 186 s on 16 vCPUs (AMD EPYC).", "relaxations with a learned potential, and not DFT (77 atoms): 22 s on one shared H100.", "checks of the proposed structures with the learned potential PET-MAD and D3(BJ) (80 atoms): 31 s on 8 vCPUs (AMD EPYC).", "relaxations with the learned potential PET-MAD and D3(BJ) (77 atoms): 33 s on 8 vCPUs (AMD EPYC).", "rev-vdW-DF2 single point, with a search for lower electronic states, 4 runs (77 to 83 atoms): 80 to 120 s each on 16 vCPUs (AMD EPYC, Intel Xeon, Intel Xeon 6975P-C).", "RPBE single point, with a search for lower electronic states, 4 runs (77 to 83 atoms): 46 to 90 s each on 16 vCPUs (AMD EPYC, Intel Xeon).", "HSE06-D3(BJ) single point, with a search for lower electronic states, 2 runs (77 to 78 atoms): 686 to 1,538 s each on 16 vCPUs (AMD EPYC, Intel Xeon).", "ωB97M-V single point, with a search for lower electronic states, 2 runs (77 to 78 atoms): 1,669 to 2,190 s each on 16 vCPUs (AMD EPYC).", "rev-vdW-DF2 single point of a molecule in the DFT code, with a search for lower electronic states, 4 runs (2 to 3 atoms): 9 to 16 s each on 8 vCPUs (AMD EPYC).", "RPBE single point of a molecule in the DFT code, with a search for lower electronic states, 4 runs (2 to 3 atoms): 6 to 8 s each on 8 vCPUs (AMD EPYC).", "HSE06-D3(BJ) single point of a molecule in the DFT code, with a search for lower electronic states, 4 runs (2 to 3 atoms): 11 to 19 s each on 8 vCPUs (AMD EPYC).", "ωB97M-V single point of a molecule in the DFT code, with a search for lower electronic states, 4 runs (2 to 3 atoms): 30 to 49 s each on 8 vCPUs (AMD EPYC).", "rev-vdW-DF2 single points on 5 structures in the DFT code, with a search for lower electronic states (83 atoms): 421 s on 16 vCPUs (AMD EPYC).", "RPBE single points on 5 structures in the DFT code, with a search for lower electronic states (83 atoms): 200 s on 16 vCPUs (AMD EPYC).", "HSE06-D3(BJ) single points on 5 structures in the DFT code, with a search for lower electronic states (83 atoms): 8,061 s on 16 vCPUs (Intel Xeon).", "ωB97M-V single points on 5 structures in the DFT code, with a search for lower electronic states (83 atoms): 14,095 s on 16 vCPUs (Intel Xeon).", "r²SCAN+rVV10 force constants by finite differences in the DFT code, 8 runs (77 to 83 atoms): 777 to 2,932 s each on 16 vCPUs (AMD EPYC, Intel Xeon).", "r²SCAN+rVV10 force constants by finite differences in the DFT code, 4 runs (2 to 3 atoms): 27 to 53 s each on 8 vCPUs (AMD EPYC).", "HSE06-D3(BJ) single point, with a search for lower electronic states, 2 runs (83 atoms): 21 to 28 s each on one H100.", "ωB97M-V single point, with a search for lower electronic states, 2 runs (83 atoms): 53 to 56 s each on one H100."]}